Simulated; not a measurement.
{"formula": "KNaCeSe3", "space_group": "P2_1/m", "property": "relaxed structure and formation energy", "method": {"name": "r²SCAN+rVV10", "program": "dft", "known_error": "On compounds with a large volume per atom in our tests, it missed measured formation enthalpies by 0.06 eV per atom and volumes by 1.7% on average. Its competing phases and elements may have used any of our builds. Put on one zero, their energies agreed within 0.13 meV per atom in nine of ten, but about one magnetic run in fifty ended in another state."}, "notes": ["A learned potential took the relaxation's first steps, and DFT finished it. No distortion of lower symmetry was looked for, except any that an order of spins or orbitals brings, so the crystal may be unstable against one.", "The hull is built from a list of measured and predicted phases of these elements, in the same method. Most of those were relaxed by a learned potential and then loosely by DFT, which in a few left the potential's cell as it was.", "A label such as Se1 counts that element's sites, in the structure's order.", "The formation energy is relative to bcc K, bcc Na, fcc Ce and trigonal Se.", "Our list of phases has no other structure of this formula, so none was compared.", "r²SCAN leaves the 4f electron of trivalent Ce at the Fermi level, which can make an insulator a metal. A partly filled 4f shell has several states in r²SCAN, and a calculation can end in one that is up to 0.1 eV per atom above the lowest."], "caution": "Some of these results are doubtful; see the notes after them.", "structure": {"cell": {"a": 7.829, "b": 4.294, "c": 10.137, "beta": 92.43}, "sites": [["K", "2e", 0.0794, 0.25, 0.1648], ["Na", "2e", 0.7649, 0.25, 0.506], ["Ce", "2e", 0.4135, 0.25, 0.8134], ["Se", "2e", 0.1159, 0.25, 0.6665], ["Se", "2e", 0.4376, 0.25, 0.3268], ["Se", "2e", 0.7016, 0.25, 0.0132]], "relaxed_in": "r²SCAN+rVV10", "before_relaxation": {"source": "a calculated one from the Alexandria database", "space_group": "P2_1/m", "cell": {"a": 7.959, "b": 4.33, "c": 10.328, "beta": 92.74}, "sites": [["K", "2e", 0.0795, 0.25, 0.1661], ["Na", "2e", 0.7625, 0.25, 0.5039], ["Ce", "2e", 0.4138, 0.25, 0.8153], ["Se", "2e", 0.1185, 0.25, 0.6673], ["Se", "2e", 0.4402, 0.25, 0.3226], ["Se", "2e", 0.6988, 0.25, 0.0145]]}}, "values": {"formation_energy_eV_per_atom": -1.662, "energy_above_hull_meV_per_atom": 45, "cohesive_energy_eV_per_atom": 4.08, "band_gap_eV": 0.94, "gap_is_direct": true, "least_direct_gap_eV": 0.94, "density_g_per_cm3": 4.28, "volume_Å3_per_atom": 28.37, "magnetic_order": "none", "dimensions_of_bonding": 3, "is_polar": false, "nearest_neighbours_Å": {"Ce–Se": 2.71, "Na–Se": 2.95, "K–Se": 3.18}, "neighbours": {"K": "6 Se at 3.18 to 3.33 Å [KSe₆ octahedron, angles 79 to 103°]", "Na": "6 Se at 2.95 to 3.20 Å [NaSe₆ octahedron, angles 84 to 100°]", "Ce": "6 Se at 2.71 to 2.97 Å [CeSe₆ octahedron, angles 81 to 98°]", "Se1": "1 Ce at 2.71 Å, 3 Na (2 at 2.95 and 1 at 3.13 Å) and 2 K at 3.18 Å", "Se2": "2 Ce at 2.85 Å, 3 Na (1 at 3.08 and 2 at 3.20 Å) and 1 K at 3.19 Å", "Se3": "3 Ce (2 at 2.94 and 1 at 2.97 Å) and 3 K (1 at 3.28 and 2 at 3.33 Å)"}, "lowest_mixture_of_other_formulas": [{"formula": "K3NaCe2Se6", "space_group": "C2/m", "share_of_atoms": 0.667, "formation_energy_eV_per_atom": -1.729, "structure_is_from": "Alexandria"}, {"formula": "Na2CeSe3", "space_group": "C2/m", "share_of_atoms": 0.333, "formation_energy_eV_per_atom": -1.663, "structure_is_from": "Alexandria"}], "energy_above_that_mixture_meV_per_atom": 45}, "notes_on_the_results": {"notes": ["Through its 6 Se, Na shares edges with 6 Na and 3 Ce, and corners with 3 Ce. Through its 6 Se, Ce shares edges with 3 Na and 4 Ce, and corners with 3 Na. That count leaves out K.", "No moments survive from a start with parallel spins.", "The band gap is direct, at the zone-boundary point k = (0, 0, 0.5). The valence bands are as high at Γ, to within 0.01 eV. The conduction bands are as low at the zone-boundary point k = (0.5, 0, −0.5), to within 0.01 eV. Here k is in the reciprocal axes of the conventional cell.", "At its size, the gap in r²SCAN+rVV10 is typically 20 to 40% too narrow, by our tests, and can be under half the real one.", "Its Ce comes out tetravalent, with no moment, which is doubtful in a compound without N, O, F or Cl: in our tests Ce was trivalent in all 30 such compounds that had a gap and a measured structure, though most of their formulas ask for that. So the real crystal, if it exists, may have moments on Ce, and then a narrower gap or none, whatever the method's usual error."]}, "run_times": {"relaxation_and_ground_state": ["The learned potential PET-MAD, first guess at the structure, which DFT may not use (12 atoms): 15 s on 4 vCPUs (AMD EPYC).", "r²SCAN+rVV10 single point (12 atoms, 30 k-points, spin-polarised): 29 s on 4 vCPUs (Intel Xeon).", "r²SCAN+rVV10 single point, 2 runs (12 atoms): 9 s (128 k-points) and 15 s (120 k-points) on 16 vCPUs (Intel Xeon).", "r²SCAN+rVV10 relaxation (12 atoms, 60 k-points, 6 steps): 18 s on 16 vCPUs (Intel Xeon).", "r²SCAN+rVV10 single point with band energies, 2 runs (12 atoms, 72 k-points): 9 s (bands at 31 k-points) and 13 s (bands at 118 k-points) on 16 vCPUs (Intel Xeon).", "Together these used 20 vCPU-minutes."]}}